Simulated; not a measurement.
{"formula": "BaSm2PtO5", "space_group": "P4/mbm", "property": "point defect", "of": {"defect": "F on O's site", "site": ["O", "2b", 0, 0, 0.5]}, "method": {"name": "r²SCAN supercell at one k-point, searched from several starting structures in PBEsol, relaxed in VASP, given its energies by single points in our DFT code, corrected for its size, and set against HSE06's band edges", "program": "VASP 6.6.1 for the supercells' structures, with our DFT code for their energies, our DFT code for the band edges and the permittivity, and pydefect 0.10.1 for the correction", "known_error": "Twenty donors' levels were 0.15 eV from measured ones on average, but the seven deeper than 0.1 eV were 0.4 off and the worst 1.4; formation energies were 0.5 eV off for Schottky and Frenkel pairs, nearly all in halides, and a like calculation of neutral oxygen vacancies was 0.8 eV off. All those tests but the oxygen vacancies' had VASP's energies for the supercells, and not our DFT code's. The cells weren't relaxed again in our DFT code, which would usually change the energies only slightly. A capture's relaxation and emission peak are more sensitive to that."}, "notes": ["Charges from +1 to −1 were calculated, in a supercell of 72 atoms whose images lie 11.1 Å apart. There, at one mean-value k-point, away from Γ, VASP relaxed twelve defect structures with PBEsol, and then, with r²SCAN, the best at each charge that the defect held. A relaxation stops, often at its first step in the second functional, once it is predicted to gain under 4 meV more in the first or 8 meV in the second, and that gain is counted. One that runs out of steps may have up to 50 meV left. The size correction (after Kumagai and Oba) uses a static permittivity of 23 to 24 by axis. Of two sites it is on the one that is lowest at a charge of +1, by 1.34 eV in PBEsol. Its other charges were started only there, and on another site its levels may differ.", "The competing phases have Sm only as trivalent, so a real phase with another valence could raise the defect's least cost.", "Only the nearest neighbours are listed, so longer bonds may be left out. In such a compound of Pt, HSE06's gap may be too wide as well as too narrow, and the levels' depths err with it. The edges' error also passes into the formation energies of charged states, and of those with a shallow or localised carrier.", "The remaining notes are on the crystal's structure and ground state.", "Sm is calculated as trivalent, with its 4f electrons held in the core, so their moment and levels are left out. Its PAW file is pslibrary's, regenerated with an added f projector that was set by agreement with VASP.", "Sm's empty 4f level may really lie below the conduction band, and narrow the gap.", "The gap in r²SCAN is usually too narrow, unless a real 4f level lies inside it.", "With spin–orbit coupling a gap in r²SCAN is usually too narrow, so it needn't be nearer the real one than the gap without.", "The ground state's values with spin–orbit coupling are our DFT code's without it, plus the changes that VASP finds in r²SCAN, since our DFT code can't add it with our PAW files that hold 4f electrons in the core."], "caution": "Some of these results are doubtful; see the notes after them.", "structure": {"cell": {"a": 6.683, "c": 5.915}, "sites": [["Ba", "2a", 0, 0, 0], ["Sm", "4h", 0.1734, 0.6734, 0.5], ["Pt", "2d", 0, 0.5, 0], ["O", "2b", 0, 0, 0.5], ["O", "8k", 0.3603, 0.8603, 0.256]], "relaxed_in": "r²SCAN", "starting_structure": "a measured one from the Crystallography Open Database"}, "values": {"host_band_gap_eV": 3.9, "stable_charges": [1, 0, -1], "transition_levels": [{"charges": "+1/0", "above_valence_band_eV": 2.98, "below_conduction_band_eV": 0.92, "kind": "electron localised at the defect"}, {"charges": "0/-1", "above_valence_band_eV": null, "below_conduction_band_eV": null}], "formation_energy_with_fermi_level_at_valence_band_top_eV": {"+1": -0.98, "0": 2.0, "-1": 5.78}, "formation_energy_with_fermi_level_in_mid_gap_eV": 0.97, "growth_for_these_energies": {"favours_the_defect": "most", "chemical_potentials_from_elements_at_0_K_eV": {"F": -3.84, "O": -1.38}, "in_equilibrium_with": ["elemental Pt", "solid Sm₂O₃ from the Materials Project", "solid BaF₂ from the Materials Project"]}, "unpaired_electrons": {"+1": 0, "0": 1, "-1": 0}, "capture_of_a_carrier": {"charge_before": 0, "captures": "hole", "zero_phonon_line_eV": 2.98, "relaxation_energy_eV": 1.11, "mean_phonon_energy_meV": 69, "huang_rhys_factor": 16.2, "classical_barrier_to_nonradiative_capture_eV": 0.78, "emission_peak_if_radiative_eV": 1.87, "emission_width_at_300_K_eV": 0.7}}, "ground_state": {"method": "r²SCAN", "program": "our DFT code", "energy_above_hull_meV_per_atom": 0, "magnetic_order_without_4f_moments": "none"}, "notes_on_the_results": {"notes": ["Aligned by the mean electrostatic potential, HSE06's valence-band top lies 0.82 eV below r²SCAN's, and its conduction-band bottom 0.17 eV above r²SCAN's, whose gap is 2.91 eV with the supercell's settings. These values leave out spin–orbit coupling, which narrows the ground state's gap by 0.14 eV. The 4f electrons of Sm are held in the core, so any band edge, level or trapping that they would bring is left out. Unless it is said below, a deep level stays put while those edges move, so its depth changes by that edge's shift.", "The formation energies and levels are from single points in our DFT code with r²SCAN, at the same k-point, on the structures that VASP relaxed: the perfect cell's and the defect's at charges of +1, 0 and −1, and also as the trapped electron distorts it. The elements' energies are our DFT code's too, as the chemical potentials are. The structures, the spins, the orbitals that decide which states count and the relaxation that follows a capture are VASP's. So are r²SCAN's own gap and band edges above, and the energy by which the perfect crystal traps a carrier, which therefore compares only roughly with the energies here. Our DFT code holds the 4f electrons of Sm in the core too, with an f projector that was set by agreement with VASP.", "At the level (+1/0) the electron is localised on a single Pt (one with 4 O neighbours). Its energy is taken from the orbital that it fills, in the distorted cell with that orbital empty, since r²SCAN would spread it out, and moves with the conduction-band bottom from r²SCAN to HSE06. The level (0/−1) isn't settled, since if the localised electron comes out too deep, it comes out too near the conduction band. The crossing (+1/−1) doesn't depend on that, and lies 3.38 eV above the valence-band top.", "At a charge of +1, it has 4 Sm at 2.57 Å, 8 O at 2.90 Å and 2 Ba at 3.01 to 3.04 Å, where O had 4 Sm at 2.47 Å, 2 Ba at 2.96 Å and 8 O at 2.96 Å. At a charge of −1, it has 4 Sm at 2.46 to 2.67 Å, 8 O at 2.63 to 3.02 Å and 1 Ba at 2.80 Å, where O had 4 Sm at 2.47 Å, 2 Ba at 2.96 Å and 8 O at 2.96 Å (of which 1 Ba is now 3.23 Å away), and lies 0.3 Å off the site. At a charge of 0 the defect has the localised electron. 56% of its orbital is on one Pt, with 32% in all on four O nearby. The Pt's 4 bonds to O, of 2.02 Å, lengthen by between 0.08 and 0.15 Å.", "At a charge of 0 the defect can capture a hole from the valence-band top, which frees 2.98 eV. The atoms then move, by 2.3 amu^½ Å in mass-weighted distance, and give 1.11 eV to phonons, so the emission peaks at 1.87 eV. Of that relaxation, 0.26 eV is the correction for the cell's size, mostly for the ions' polarisation beyond it. The motion and its forces are only those within the cell. By the forces that set off that motion, the phonons' mean energy is 69 meV, and so the Huang–Rhys factor is 16. That makes the band 0.65 eV wide at half its height in the cold, and 0.70 eV at 300 K. The two states' parabolas cross 0.78 eV up, which is the classical barrier to capture without light. Any error in HSE06's gap passes into these energies. Stiff modes rule the phonons' mean energy, so the Huang–Rhys factor is a lower bound. The hole is taken from its band's edge, though by this method it first traps itself in this crystal, by 0.41 eV, which would lower the zero-phonon line by as much. In our tests in GaN, this method's emission peaks were 0.15 to 0.9 eV too low.", "By this method an electron also traps itself in the perfect crystal, by 0.79 eV, so no more than the rest of its depth binds it to the defect.", "These numbers aren't settled, and are only for information. Counted from the valence-band top, the runs put the level (0/−1) at 3.78 eV.", "F₂ and O₂ are taken as no richer than at 1000 K and 1 bar, and all else is at 0 K. With the Fermi level less than 0.98 eV above the valence-band top its energy is below zero, so it would form until it had pushed the Fermi level back.", "The remaining notes are on the crystal's structure and ground state.", "The ground state's band edges weren't searched for again with spin–orbit coupling, so its gap with that may be too wide."]}, "run_times": {"this_property": ["Our DFT code, r²SCAN single point (18 atoms, 36 k-points): 8 s on 4 vCPUs (AMD EPYC).", "Our DFT code, HSE06 single point with band energies (18 atoms, 36 k-points, bands at 3 k-points): 2.1 min on 16 vCPUs (AMD EPYC).", "Our DFT code, r²SCAN single point with band energies (18 atoms, 5×5×5 k-mesh, bands at 4 k-points): 15 s on 4 vCPUs (AMD EPYC).", "Our DFT code, r²SCAN DFPT Γ-point phonons, permittivity and Born charges with their ground state (18 atoms, 36 k-points, 128-point k-mesh for the field's response in a reduced basis): 4.1 min on 16 vCPUs (AMD EPYC).", "pydefect, finite-size charge corrections, 15 runs: 2 to 5 s each on 4 vCPUs, summing to 43 s.", "Our DFT code, r²SCAN single point, 5 runs (72 atoms, 1 k-point): from 17 s to 34 s (spin-polarised) on 16 vCPUs (Intel Xeon), summing to 1.8 min.", "Our DFT code, r²SCAN single point with band energies (18 atoms, 5×5×5 k-mesh, bands at 14 k-points): 32 s on 16 vCPUs (Intel Xeon).", "Its runs, timed or not, include those on the perfect crystal, and any on an element, but not those behind its hull of competing phases."]}}